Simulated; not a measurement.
{"formula": "Rh2O3", "space_group": "Pbcn", "property": "point defect", "of": {"defect": "Rh vacancy"}, "method": {"name": "HSE06 supercell at one k-point, with the atoms held where r²SCAN left them after a search in PBEsol, and corrected for its size", "program": "VASP 6.6.1, with our DFT code for the band gap and the permittivities, and pydefect 0.10.1 for the correction"}, "notes": ["Charges from +3 to −3 were calculated, in a supercell of 80 atoms whose images lie 10.4 Å apart. There, at one mean-value k-point, away from Γ, VASP relaxed 67 defect structures with PBEsol, and then, with r²SCAN, the best at each charge that the defect held. A relaxation stops, often at its first step in the second functional, once it is predicted to gain under 4 meV more in the first or 8 meV in the second, and that gain is counted. One that runs out of steps may have up to 50 meV left. The size correction (after Kumagai and Oba) uses a static permittivity of 15.7 to 18.1 by axis.", "Each charge's spin was chosen at a k-point that splits degenerate levels, and in PBEsol unless another came close there, so a higher one may be the true one.", "In such a compound of Rh, HSE06's gap may be too wide as well as too narrow, and the levels' depths err with it.", "The remaining notes are on the crystal's structure and ground state.", "The measured crystal that matches it was made under high pressure, and may be only metastable at normal pressure."], "caution": "Some of these results are doubtful; see the notes after them.", "structure": {"cell": {"a": 7.265, "b": 5.183, "c": 5.389}, "sites": [["Rh", "8d", 0.1063, 0.2497, 0.0308], ["O", "4c", 0, 0.5511, 0.25], ["O", "8d", 0.1512, 0.1062, 0.3872]], "relaxed_in": "r²SCAN", "starting_structure": "a measured one from the Crystallography Open Database"}, "values": {"host_band_gap_eV": 2.54, "stable_charges": null, "transition_levels": [{"charges": "+1/0", "above_valence_band_eV": null, "below_conduction_band_eV": null}, {"charges": "0/-1", "above_valence_band_eV": null, "below_conduction_band_eV": null}, {"charges": "-1/-2", "above_valence_band_eV": null, "below_conduction_band_eV": null}, {"charges": "-2/-3", "above_valence_band_eV": null, "below_conduction_band_eV": null}]}, "ground_state": {"method": "r²SCAN", "program": "our DFT code", "energy_above_hull_meV_per_atom": 0, "magnetic_order": "none"}, "notes_on_the_results": {"notes": ["VASP then ran HSE06 on seven of the defect's structures and on the perfect cell, with the atoms held. Those are the states that were stable in r²SCAN or might become so, and the hybrid hasn't tested any other charge. The valence-band top is the perfect cell's highest level, moved by r²SCAN's step from its k-point to the true top, and the gap of 2.5 eV is HSE06's by our DFT code.", "A charge of +2 isn't counted, since its last carriers are probably the band's own, which only so small a cell holds near the defect.", "As the Fermi level rises through the gap, the defect's charge seems to go from +2 to +1, then 0, then −1, then −2, then −3. (+2/+1) isn't settled, and came out 0.09 eV above the valence-band top and 2.45 eV below the conduction-band bottom. (+1/0) isn't settled, and came out 0.40 eV above the valence-band top and 2.14 eV below the conduction-band bottom. (0/−1) isn't settled, and came out 0.65 eV above the valence-band top and 1.89 eV below the conduction-band bottom. (−1/−2) isn't settled, and came out 0.90 eV above the valence-band top and 1.64 eV below the conduction-band bottom. (−2/−3) isn't settled, and came out 1.25 eV above the valence-band top and 1.29 eV below the conduction-band bottom.", "Counting from the valence-band top, the study from r²SCAN's energies, in the same gap, has (+1/0) at 1.00 eV; (0/−1) at 1.22 eV; (−1/−2) at 1.47 eV; (−2/−3) at 1.69 eV. Not all of that study's levels are settled.", "At a charge of −3, its 6 nearest O (at first 1.99 to 2.11 Å away) move about 0.05 Å outwards. At a charge of −2, with one unpaired electron and 75% of the atoms' spin on one O and two Rh, its 6 nearest O (at first 1.99 to 2.11 Å away) move about 0.05 Å outwards. At a charge of −1, with two unpaired electrons and 74% of the atoms' spin on three O and three Rh, its 6 nearest O (at first 1.99 to 2.11 Å away) move about 0.1 Å outwards. At a charge of 0, with three unpaired electrons, its 6 nearest O (at first 1.99 to 2.11 Å away) move about 0.1 Å outwards. At a charge of +1, with two unpaired electrons, its 6 nearest O (at first 1.99 to 2.11 Å away) move about 0.1 Å outwards.", "At a charge of −1, HSE06 leaves a force of 0.7 eV/Å, net of any in the perfect cell, on an atom, so that state might gain up to some tenths of an eV by relaxing.", "At a charge of −1 or above, the vacancy's holes can bond the anions around it in many ways. So further starting structures brought those anions together, or moved one towards the empty site. The most promising new structures, if any, were also relaxed in r²SCAN, and count where it finds them clearly lower. A still lower one isn't ruled out. At a charge of +2 the host's own atoms have taken moments in the hybrid, which the runs without spin lack. That can make it far too stable, so these levels and energies can't be trusted. This method has missed carriers that trap themselves on low-spin Co in its oxides, so it may miss one on Rh here, and a level near a band edge may in truth be deeper. That near the valence-band top, and at so high a charge, (+2/+1) may not lie in the gap at all, given the error of the correction for the cell's size.", "The remaining notes are on the crystal's structure and ground state.", "In our tests on compounds of Rh, Ir, Pd, Pt or Au with oxygen or a halogen, so narrow a gap in r²SCAN was typically 45 to 65% narrower than HSE06's, which may itself be too wide."], "on_the_method": {"known_error": "This sort of defect wasn't checked systematically, but donors' levels deeper than 0.1 eV were 0.3 eV from measured ones on average, and anion vacancies' 0.5 eV."}}, "run_times": {"this_property": ["Our DFT code, r²SCAN single point (20 atoms, 54 k-points): 7 s on 4 vCPUs (AMD EPYC).", "Our DFT code, HSE06 single point with band energies (20 atoms, 90 k-points, bands at 4 k-points): 3.0 min on 16 vCPUs (AMD EPYC).", "Our DFT code, r²SCAN single point with band energies (20 atoms, 96 k-points, bands at 4 k-points): 13 s on 4 vCPUs (AMD EPYC).", "Our DFT code, r²SCAN DFPT Γ-point phonons, permittivity and Born charges with their ground state (20 atoms, 120 k-points, further k-points of its own for the field's response): 73 s on 16 vCPUs (AMD EPYC).", "pydefect, finite-size charge corrections, 84 runs: 2 to 4 s each on 4 vCPUs, summing to 2.9 min.", "Its runs, timed or not, include those on the perfect crystal, and the semilocal search for the defect's structures."]}}